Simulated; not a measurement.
{"formula": "LiI", "space_group": "Fm-3m", "property": "the optical frequencies, with the atoms that move in each", "method": {"name": "lattice dynamics at Γ, starting from the crystal as relaxed in optB86b-vdW", "program": "VASP 6.6.1", "run_in": "optB86b-vdW", "as_run": ["VASP calculated the vibrations at Γ from displacements in optB86b-vdW, for the relaxed crystal."], "in_general": "The harmonic frequencies at the zone centre of the primitive cell are calculated in the ground state's own method and magnetic order, for a metal or an insulator. They leave out the longitudinal shift, anharmonicity and the rest of the zone, so they can't show that a crystal is stable. Against 15 or more crystals' measurements, r²SCAN's and HSE06's highest frequency was typically 2 or 3% off, more if soft. Our DFT code gives the force constants, or VASP the forces on displaced atoms, from which our own scripts take them. The scripts impose the crystal's symmetry and the acoustic sum rule, and find the modes."}, "notes": ["VASP calculated the vibrations at Γ from displacements in optB86b-vdW, for the relaxed crystal."], "values": {"lowest_optical_vibration_at_Γ_in_cm⁻¹": 151, "highest_vibration_at_Γ_without_the_longitudinal_shift_in_cm⁻¹": 151}, "structure": {"cell": {"a": 5.957}, "sites": [["Li", "4a", 0, 0, 0], ["I", "4b", 0.5, 0.5, 0.5]], "relaxed_in": "optB86b-vdW", "starting_structure": "a measured one from the Crystallography Open Database"}, "notes_on_the_results": {"notes": ["Optical vibrations at Γ in cm⁻¹: 151 (×3). Its kinetic energy is 95% Li. In a polar crystal these are the transverse frequencies.", "Each element's frequency in cm⁻¹, if one of its atoms moved in every primitive cell, all in step, with the other atoms held, as a root mean square over sites and directions: Li 147 and I 34. The root mean square of all the frequencies at Γ, with the three acoustic ones as zero, is 107 cm⁻¹."]}, "run_times": {"this_calculation": ["VASP, optB86b-vdW forces in one displaced cell for Γ phonons, 2 runs (2 atoms, 6×6×6 k-mesh): 13 to 24 s each on 16 vCPUs (AMD EPYC)."]}}